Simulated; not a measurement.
{"formula": "Hf2InC", "space_group": "P6_3/mmc", "property": "relaxed structure and ground state", "method": {"name": "revPBE+D3", "program": "dft", "in_general": "The crystal is relaxed with density functional theory in a plane-wave PAW code, using revPBE+D3, with spin. That is revPBE, a GGA functional, with the D3(BJ) correction for dispersion forces. DFT starts from a learned potential's guess (PET-MAD or PET-OMat) where that lies near the starting structure, and from the starting structure too where the guess goes far. A few collinear magnetic orders are tried wherever a moment survives, and the relaxation keeps the starting symmetry unless such an order lowers it. All this is at 0 K, for perfectly ordered crystals, without zero-point energy, spin–orbit coupling or a Hubbard U."}, "structure": {"cell": {"a": 3.291, "c": 14.699}, "sites": [["Hf", "4f", "1/3", "2/3", 0.5832], ["In", "2c", "1/3", "2/3", 0.25], ["C", "2a", 0, 0, 0]], "relaxed_in": "revPBE+D3", "starting_structure": "a calculated one from the Materials Project", "before_relaxation": {"space_group": "P6_3/mmc", "cell": {"a": 3.31, "c": 14.773}, "sites": [["Hf", "4f", "1/3", "2/3", 0.5823], ["In", "2c", "1/3", "2/3", 0.25], ["C", "2a", 0, 0, 0]]}}, "values": {"volume_Å3_per_atom": 17.23, "density_g_per_cm3": 11.66, "formation_energy_eV_per_atom": -0.755, "band_gap_eV": 0.0, "magnetic_order": "none"}, "notes_on_the_results": {"notes": ["Relaxed Hf₂InC: space group P6_3/mmc, 8 atoms in the primitive cell, 17.23 Å³ per atom, 11.66 g/cm³", "Neighbours: Hf has 3 C at 2.26 Å, 9 Hf (3 at 3.10 and 6 at 3.29 Å) and 3 In at 3.10 Å. In has 6 Hf at 3.10 Å and 6 In at 3.29 Å [anticuboctahedron]. C has 6 Hf at 2.26 Å [CHf₆ octahedron, angles 87 to 93°].", "Formation energy: −0.755 eV per atom, from hcp Hf (space group P6_3/mmc), fcc In (space group Fm-3m, not its usual form) and graphite (space group P6_3/mmc).", "Magnetism: no moments. No lower state came from starting with parallel spins.", "Band gap (revPBE+D3): none, so it is a metal. The density of states at the Fermi level, averaged over about 0.1 eV, is 0.25 per eV per atom."]}, "run_times": {"this_calculation": ["revPBE+D3 single point, 5 runs (8 atoms): from 6 s (363 k-points, light settings) to 12 s (363 k-points, spin-polarised, light settings) on 4 vCPUs, summing to 43 s.", "revPBE+D3 relaxation (8 atoms, 363 k-points, 6 steps): 9 s on 4 vCPUs (AMD EPYC).", "revPBE+D3 single point with band energies (8 atoms, 432 k-points, bands at 150 k-points): 27 s on 4 vCPUs (Intel Xeon).", "s-dftd3, D3 dispersion energies at several volumes (8 atoms): 1 s on 4 vCPUs (AMD EPYC).", "Together these used 5.3 vCPU-minutes."]}}